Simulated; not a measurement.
{"formula": "PdAl5", "space_group": "I4/mcm", "property": "relaxed structure and formation energy", "method": {"name": "r²SCAN", "program": "dft", "known_error": "On alloys and other crystals with few anions or none in our tests, it missed measured formation enthalpies by 0.05 eV per atom and volumes by 1.5% on average. Its competing phases and elements may have used any of our builds. Put on one zero, their energies agreed within 0.13 meV per atom in nine of ten, but about one magnetic run in fifty ended in another state."}, "notes": ["A learned potential took the relaxation's first steps, and DFT finished it. No distortion of lower symmetry was looked for, except any that an order of spins or orbitals brings, so the crystal may be unstable against one.", "The hull is built from a list of measured and predicted phases of these elements, in the same method. Most of those were relaxed by a learned potential and then loosely by DFT, which in a few left the potential's cell as it was.", "In our tests the cohesive energies of 22 transition metals missed by 0.4 eV per atom on average, and a compound carries its elements' errors in proportion.", "The states at the Fermi level are averaged over about 0.1 eV.", "A label such as Al1 counts that element's sites, in the structure's order.", "The formation energy is relative to fcc Pd (ferromagnetic in r²SCAN, unlike the real metal; the moments lower that metal by about 10 meV per Pd atom) and fcc Al.", "Our list of phases has no other structure of this formula, so none was compared."], "structure": {"cell": {"a": 6.351, "c": 9.989}, "sites": [["Pd", "4a", 0, 0, 0.25], ["Al", "4c", 0, 0, 0], ["Al", "16l", 0.1496, 0.6496, 0.1414]], "relaxed_in": "r²SCAN", "before_relaxation": {"source": "a guess, made by putting other elements into a known structure and scaling its cell", "space_group": "I4/mcm", "cell": {"a": 6.385, "c": 10.013}, "sites": [["Pd", "4a", 0, 0, 0.25], ["Al", "4c", 0, 0, 0], ["Al", "16l", 0.1485, 0.6485, 0.1412]]}}, "values": {"formation_energy_eV_per_atom": -0.306, "energy_above_hull_meV_per_atom": 30, "cohesive_energy_eV_per_atom": 3.98, "band_gap_eV": 0.0, "states_at_fermi_level_per_eV_per_atom": 0.2, "unenhanced_sommerfeld_coefficient_mJ_per_K2_per_mol_of_atoms": 0.47, "density_g_per_cm3": 3.98, "volume_Å3_per_atom": 16.79, "magnetic_order": "none", "dimensions_of_bonding": 3, "is_polar": false, "nearest_neighbours_Å": {"Pd–Al": 2.5}, "neighbours": {"Pd": "10 Al (2 at 2.50 and 8 at 2.65 Å)", "Al1": "2 Pd at 2.50 Å (180° apart) and 8 Al at 2.80 Å", "Al2": "2 Pd at 2.65 Å and 7 Al at 2.69 to 2.88 Å"}, "lowest_mixture_of_other_formulas": [{"formula": "Pd8Al21", "space_group": "I4_1/a", "share_of_atoms": 0.604, "formation_energy_eV_per_atom": -0.556, "structure_is_from": "the Materials Project"}, {"formula": "Al", "share_of_atoms": 0.396}], "energy_above_that_mixture_meV_per_atom": 30}, "notes_on_the_results": {"notes": ["The relaxed crystal is itself among the listed phases, one built by analogy.", "No moments survive from a start with parallel spins.", "Its electrons could fill whole bands, but these overlap the next by at least 0.92 eV."]}, "run_times": {"relaxation_and_ground_state": ["The learned potential PET-MAD, first guess at the structure, which DFT may not use (12 atoms): 14 s on 4 vCPUs (AMD EPYC).", "r²SCAN single point, 4 runs (12 atoms): from 7 s (200 k-points, light settings) to 17 s (432 k-points) on 4 vCPUs (AMD EPYC), summing to 45 s.", "r²SCAN relaxation, 2 runs (12 atoms): 9 s (200 k-points, 5 steps) and 9 s (432 k-points, 4 steps) on 16 vCPUs (AMD EPYC).", "r²SCAN single point with band energies (12 atoms, 6×6×6 k-mesh, bands at 105 k-points): 9 s on 16 vCPUs (AMD EPYC).", "Together these used 11 vCPU-minutes."]}}